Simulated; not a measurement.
{"formula": "WPd4Au", "space_group": "Pmmm", "property": "plasma frequency and Fermi velocity", "method": {"name": "r²SCAN", "program": "The DFT code and BoltzTraP2 26.3.1", "known_error": "In our tests on 28 metals, its plasma frequencies missed the measured ones by 13% in the median and were mostly too high, most of all in the magnets Fe and FeSn, at 1.7 and 2.6 times the measured."}, "notes": ["BoltzTraP2 interpolated the bands from 2448 irreducible k-points. The sums over the Fermi surface are at 300 K, without spin–orbit coupling. The plasma frequency is Drude's, unscreened. All electrons are taken to have one mean free path λ, which isn't calculated. Correlations that make electrons heavier are left out."], "structure": {"cell": {"a": 2.784, "b": 3.987, "c": 8.268}, "sites": [["W", "1a", 0, 0, 0], ["Pd", "2q", 0, 0, 0.3205], ["Pd", "2t", 0.5, 0.5, 0.1598], ["Au", "1h", 0.5, 0.5, 0.5]], "relaxed_in": "r²SCAN", "starting_structure": "a calculated one from the Alexandria database"}, "values": {"plasma_frequency_eV": 5.11, "rms_fermi_velocity_1e5_m_per_s": 5.36, "resistivity_times_mean_free_path_1e-16_ohm_m2": 10.8, "lowest_plasma_frequency_eV": 3.84, "highest_plasma_frequency_eV": 6.45, "resistivity_times_mean_free_path_along_best_axis_1e-16_ohm_m2": 7.14, "resistivity_times_mean_free_path_along_worst_axis_1e-16_ohm_m2": 18.8}, "ground_state": {"method": "r²SCAN", "program": "dft", "energy_above_hull_meV_per_atom": 20, "magnetic_order": "none"}, "notes_on_the_results": {"notes": ["The plasma frequency is 6.45 eV along a, 4.68 along b and 3.84 along c, with a root mean square of 5.11. On their own k-mesh, these sums have 0.53 states per eV and atom at the Fermi level.", "The resistivity times λ is 7.14 × 10⁻¹⁶ Ω m² along a, 11.7 along b and 18.8 along c, with a harmonic mean of 10.8."]}, "run_times": {"this_property": ["r²SCAN single point with band energies, 4 runs (6 atoms, 480 k-points): from 23 s (bands at 150 k-points) to 28 s (bands at 320 k-points) on 4 vCPUs (AMD EPYC), summing to 1.7 min.", "r²SCAN single point with band energies, 4 runs (6 atoms, 480 k-points): from 9 s (bands at 378 k-points) to 14 s (bands at 1,224 k-points) on 16 vCPUs (AMD EPYC), summing to 48 s.", "BoltzTraP2, band interpolation and Boltzmann transport, 4 runs (6 atoms, 7 bands): from 5 s (150 irreducible k-points) to 32 s (2,448 irreducible k-points) on 4 vCPUs (Intel Xeon), summing to 51 s.", "Together these used 23 vCPU-minutes."]}}